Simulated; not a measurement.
{"property": "formation energy and charge levels of a defect in a 2D semiconductor or insulator", "host": "monolayer WSe₂ (2H)", "formula": "WSe2", "defect": "the atoms of NH on a site of Se", "symbol": "NH_Se", "series": ["Groups on a site of Se, in monolayer WSe₂, with what is put in changing", "Monolayers with NH on the site of an anion, with the host changing", "NH_Se in monolayer WSe₂, with the biaxial strain changing"], "method": "Plane-wave PAW DFT in our DFT code, on a free-standing monolayer that repeats only in its plane, with no symmetry and no vibrations. r²SCAN+rVV10 made 78 rough relaxations in a cell of 48 sites at one k-point, from different sites, remade bonds, random moves and net spins, and from the lowest neutral shapes among 120 relaxations in the learned potential PET-MAD and in another. r²SCAN+rVV10 relaxed the lowest few at each charge in the main cell of 108 sites at Γ, and HSE06, which has no dispersion here, relaxed the lowest few of those, and each charge's shape at the next. r²SCAN+rVV10 also tried HSE06's lowest. rev-vdW-DF2 relaxed only r²SCAN+rVV10's lowest, or failing that HSE06's. Each of these three functionals has its own lattice, which is held. Forces were brought under 0.025 eV/Å. The charges from −2 to +2 were tried. The screened hybrid is a single point on HSE06's structure. It is r²SCAN with a share of exact exchange that follows the sheet's calculated screening, from 6% at short range to 100% at long range. Spin–orbit coupling is only in the values that name it, which are single points with any moment along the normal. Each listed charge's lowest state in the main cell was tested by our DFT code's search for lower electronic states. A charged cell is corrected to a lone defect by our own form of the dielectric-slab correction (after Komsa and others, Phys. Rev. X 4, 031044), with r²SCAN+rVV10's static polarisabilities and the far atoms' potentials. The large cell has 243 sites.", "lab_check_and_known_error": "This kind missed its lab check for levels, sites and ionisation energies, and passed it for the type of doping. The levels were measured by tunnelling in Mo and W dichalcogenides on substrates, while these sheets are free, and are themselves uncertain by 0.1 to 0.35 eV. With spin–orbit shifts added, HSE06's one-electron levels missed 21 measured depths by 0.30 eV on average (14% of the gap, against a mark of 10%), mostly by being shallower, and ordered 87% of clearly different pairs rightly. Its charge transition levels missed 12 by 0.29 eV (15%), the screened hybrid's by 0.27 (14%), and both ordered only 55% rightly. HSE06 had the measured type of doping in 24 of 26 cases, and the site, shape or spin in 10 of 14, some of them measured on thicker crystals, and two hosts' ionisation energies missed by 3% on average. Before doubtful measurements were set aside those were 25 of 29, 10 of 15 and, for three hosts, 6%. No formation energy was checked against a measurement. In r²SCAN+rVV10, and mostly in Mo and W dichalcogenides, a cell about twice as large moved formation energies and levels by 0.02 eV on average (under 1% of the mean energy or gap), though a shallow carrier's can move by 0.2. In that functional VASP repeated 49 formation energies to 0.02 eV on average (0.7% of their mean size), and 99 levels to under 0.01 eV (0.3% of the gap). In 59 cases from across this kind, a search with three times the starts found an HSE06 state that was over 0.1 eV lower (4% of a typical gap) at 10 of 195 charges, by up to 0.85 eV, though at none in a Mo or W dichalcogenide.", "definitions": "A defect counts as named while its guests stay near their sites and no other atom leaves its own by most of a bond. Other defects of the same atoms, such as swaps, weren't searched in full. Charge transition levels are thermodynamic, between the lowest shapes and spins found at each charge, and include the weakly screened energy of charging a sheet in vacuum. Of the band gaps, only the screened hybrid's and G₀W₀'s have that energy too, so a level just beyond another method's edge (a negative depth) can be inside a free sheet's gap. The screened hybrid's depths can be a few tenths of an eV too large, as its gap is mostly wider than G₀W₀'s and lacks spin–orbit coupling. A substrate or a dielectric would narrow the gap, and make donors and acceptors shallower. A carrier spreads over the cell if its mean weight on the outer half of the atoms is over 60% of that on all. A charge that is only such a carrier isn't counted, and a method that doesn't hold a charge has no value for its levels. A defect that is positive at mid-gap acts as a donor, and one that is negative as an acceptor, while a neutral one may still be a deep trap. There two charges are given where a level lies within 0.1 eV, and a neutral defect's spread carrier counts as given up. The screening length is 2π times the in-plane polarisability. One-electron levels are Kohn–Sham eigenvalues above that method's valence band, aligned by the far atoms with no charge correction. They're among the ten bands on either side of the last filled one, less those that spread over the cell. Without spin or spin–orbit coupling each holds two electrons. HSE06's solid reservoirs have r²SCAN+rVV10's cells, which are scaled to its own minimum unless they hold layers, chains or molecules. In a limit that is rich in one of the host's elements, the monolayer sets the other's, and no further compound is considered. A method in which the monolayer is unstable against its elements has no such limits. Heights count from the bent sheet, and nearest atoms are in Å from the defect's middle, with z along the normal. Moments are Hirshfeld's. A small v is a vacancy.", "notes": ["In r²SCAN+rVV10 the level to the charge +2 lies well inside the valence band, and isn't listed.", "In r²SCAN+rVV10 the level to the charge +1 lies well inside the valence band, and isn't listed.", "At the charge -1, r²SCAN+rVV10 didn't hold a further electron at the defect.", "In r²SCAN+rVV10 the level to the charge -2 lies well inside the conduction band, and isn't listed."], "host_values": {"lattice_constants_Å": {"HSE06": [3.287], "r²SCAN+rVV10": [3.299], "rev-vdW-DF2": [3.304]}, "bonds_in_HSE06_Å": {"W–Se": [2.52]}, "band_gap_eV": {"HSE06": 2.08, "screened hybrid": 2.58, "r²SCAN+rVV10": 1.7, "rev-vdW-DF2": 1.6, "r²SCAN+rVV10 with spin–orbit coupling": 1.41, "G₀W₀ from r²SCAN, on HSE06's structure": 2.35}, "valence_band_from_the_vacuum_eV": {"HSE06": -5.47, "screened hybrid": -5.77, "r²SCAN+rVV10": -5.34, "rev-vdW-DF2": -5.31, "r²SCAN+rVV10 with spin–orbit coupling": -5.09}, "static_screening_length_in_r²SCAN+rVV10_Å": 44.1, "formation_energy_eV_per_formula_unit": {"HSE06": -1.94, "r²SCAN+rVV10": -1.62, "rev-vdW-DF2": -1.48}}, "formation_energy_when_neutral_eV": {"from N₂ gas, H₂ gas and solid Se (P3_121)": {"HSE06": -0.05, "r²SCAN+rVV10": -0.33, "rev-vdW-DF2": -0.32, "r²SCAN+rVV10 in the large cell": -0.34}, "on the two limits": "They are lower bounds, since a guest's own compounds with the host's elements may form first, which can raise them by several eV.", "W-rich, with N from N₂ gas and H from H₂ gas": {"HSE06": -1.02, "r²SCAN+rVV10": -1.14, "rev-vdW-DF2": -1.06}, "Se-rich, with N from N₂ gas and H from H₂ gas": {"HSE06": -0.05, "r²SCAN+rVV10": -0.33, "rev-vdW-DF2": -0.32}}, "charge_with_the_Fermi_level_at_mid_gap": {"HSE06": "0", "screened hybrid": "0", "r²SCAN+rVV10": "0", "rev-vdW-DF2": "0"}, "charges_stable_within_the_gap": {"HSE06": [0], "screened hybrid": [0]}, "charge_transition_levels": [], "agreement_of_the_methods": "HSE06, r²SCAN+rVV10 and rev-vdW-DF2 agree on the sign of the formation energy from the elements, and span 0.28 eV, or 85% of the largest. HSE06, screened hybrid, r²SCAN+rVV10 and rev-vdW-DF2 agree on its charge at mid-gap.", "states": [{"charge": 0, "method": "HSE06", "net_spin_μB": 0, "structure": "One N lies 0.65 Å inwards from a site of Se, with 1 H at 1.01 Å and 3 W at 2.09 Å. One H lies 0.36 Å outwards from a site of Se, with 1 N at 1.01 Å.", "Bader_charges_e": ["N -1.37", "H +0.40"], "one_electron_levels_in_the_gap_eV": {"HSE06": [], "r²SCAN+rVV10 with spin–orbit coupling": []}, "nearest_atoms": ["N 0.00 0.00 0.93", "H 0.00 0.00 1.94", "W 0.00 -1.81 -0.12", "W -1.57 0.91 -0.12", "W 1.57 0.91 -0.12", "Se 0.00 0.00 -1.88", "Se 1.60 2.77 1.59", "Se -3.20 0.00 1.60", "Se -1.60 -2.77 1.60", "Se -1.60 2.77 1.60", "Se 1.60 -2.77 1.59", "Se 3.20 0.00 1.59"]}], "lowest_neutral_shapes_of_the_search": [{"method": "r²SCAN+rVV10, roughly, in the small cell", "above_the_lowest_eV": 0.0, "net_spin_μB": 0, "structure": "One N lies 0.64 Å inwards from a site of Se, with 1 H at 1.02 Å and 3 W at 2.10 Å. One H lies 0.38 Å outwards from a site of Se, with 1 N at 1.02 Å."}, {"method": "r²SCAN+rVV10, roughly, in the small cell", "above_the_lowest_eV": 1.76, "net_spin_μB": 0, "structure": "One N lies 0.70 Å inwards from a site of Se, with 3 W at 2.01 and 2.04 (×2) Å. One H lies 0.14 Å from the sheet's middle plane, in a hollow, with 3 W at 1.88 Å."}, {"method": "r²SCAN+rVV10, roughly, in the small cell", "above_the_lowest_eV": 2.42, "net_spin_μB": 0, "structure": "One N lies 0.71 Å inwards from a site of Se, with 3 W at 2.00 (×2) and 2.04 Å. One H lies 0.10 Å beyond the sheet's outer plane of atoms, in line with a site of W along the normal, with 1 Se at 1.78 Å and 1 W at 1.80 Å."}], "run_times": ["r²SCAN+rVV10 single point in our DFT code (48 atoms): 18 s on 4 vCPUs (AMD EPYC).", "r²SCAN+rVV10 rough relaxations of the search, up to eight in turn, in our DFT code, 15 runs (49 atoms): 145 to 2,134 s each on 4 vCPUs (AMD EPYC, Intel Xeon).", "relaxations with a learned potential, and not DFT (49 atoms): 8 s on one shared H100.", "relaxations with the learned potential PET-MAD, and not DFT (49 atoms): 79 s on 16 vCPUs (Intel Xeon).", "r²SCAN+rVV10 single point in our DFT code, 3 runs (108 to 109 atoms): 47 to 72 s each on 16 vCPUs (AMD EPYC).", "r²SCAN+rVV10 relaxation in our DFT code, 10 runs (109 atoms): 80 to 704 s each on 16 vCPUs (AMD EPYC, Intel Xeon).", "HSE06 single point in our DFT code (108 atoms): 17 s on one H200.", "HSE06 relaxation in our DFT code (109 atoms): 13 s on one H200.", "HSE06 search for a lower electronic state in our DFT code (109 atoms): 77 s on one H200.", "r²SCAN+rVV10 search for a lower electronic state in our DFT code (109 atoms): 425 s on 16 vCPUs (AMD EPYC).", "screened hybrid single point in our DFT code (108 atoms): 36 s on one H200.", "screened hybrid single point with a search for a lower electronic state in our DFT code (109 atoms): 53 s on one H200.", "rev-vdW-DF2 single point in our DFT code (108 atoms): 42 s on 16 vCPUs (AMD EPYC).", "rev-vdW-DF2 relaxation with a search for a lower electronic state in our DFT code (109 atoms): 104 s on 16 vCPUs (AMD EPYC).", "r²SCAN+rVV10 spin–orbit single point in our DFT code (108 atoms): 15 s on one H200.", "r²SCAN+rVV10 spin–orbit single point with a search for a lower electronic state in our DFT code (109 atoms): 23 s on one H200.", "r²SCAN+rVV10 single point in our DFT code (243 atoms): 18 s on one H200.", "r²SCAN+rVV10 relaxation in our DFT code (244 atoms): 27 s on one H200."]}